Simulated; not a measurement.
{"formula": "RbBaPuO4", "space_group": "I4mm", "property": "altermagnetism and spin splitting", "method": {"name": "r²SCAN+U (U = 1 eV on Pu)", "program": "dft", "known_error": "Its classing of a given order agreed with a second analysis for all 137 antiferromagnets in our tests, so it is as sure as the calculated order and structure."}, "notes": ["These values belong to the calculated collinear order, which may well not be the real one, and another order would have others.", "In the calculated order, spins are opposed in all of the Pu–Pu pairs at 4.39 Å and in none at 6.21 Å. The real crystal's pattern can be another.", "The values leave out spin–orbit coupling.", "The remaining notes are on the crystal's structure and ground state.", "The moments on plutonium are the spins alone, without the orbital moment, which opposes the spin and is usually as large or larger. The real moments on plutonium, and their order, may be quite different, or they may vanish.", "With spin–orbit coupling a gap in r²SCAN+U is usually too narrow, so it needn't be nearer the real one than the gap without.", "r²SCAN+U can choose the wrong magnetic order, or give one to a crystal that really has none."], "values": {"is_altermagnet": false, "largest_spin_moment_within_a_sphere_μB": 2.7}, "structure": {"cell": {"a": 4.392, "c": 13.387}, "sites": [["Rb", "2a", 0, 0, 0], ["Ba", "2a", 0, 0, 0.2943], ["Pu", "2a", 0, 0, 0.6451], ["O", "2a", 0, 0, 0.494], ["O", "2a", 0, 0, 0.797], ["O", "4b", 0, 0.5, 0.1583]], "relaxed_in": "r²SCAN+U (U = 1 eV on Pu)", "starting_structure": "a calculated one from the Alexandria database"}, "ground_state": {"method": "r²SCAN+U", "program": "dft", "energy_above_hull_meV_per_atom": 0, "magnetic_order": "antiferromagnetic"}, "notes_on_the_results": {"notes": ["It isn't an altermagnet, since a translation takes one spin's atoms to the other's, which makes the two spins' bands the same at every k-point. None of the orders that were searched is one."]}}